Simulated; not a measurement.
{"formula": "Ba2ZnWO6", "space_group": "Fm-3m", "property": "phonon spectrum", "method": {"name": "harmonic phonons by finite displacements in r²SCAN", "program": "The DFT code for the forces and phonopy 4.13 for the interpolation, with our own scripts for the force constants and sums", "known_error": "In our tests of r²SCAN on insulators without moments, the highest optical frequency at Γ, without any longitudinal shift, was typically 1.3% from the measured one (91 crystals) and the entropy at 298 K 1.2% (62), with nine in ten within about 6 and 4%, but one soft polar mode was 30% too low."}, "notes": ["The force constants are from frozen waves at 6 distinct wavevectors, on a superlattice that is at least 16 Å across.", "The LO–TO splitting is from Born charges and ε∞ found by perturbation theory with r²SCAN.", "The sums over the modes are given whether or not the crystal survives to each temperature, and leave out anharmonicity and thermal expansion.", "An instability between the calculated wavevectors could be missed, as could a weak one to a uniform strain.", "The Debye temperature is that of a Debye spectrum with the same mean frequency, and can lie far from the usual one, which rests on the sound waves.", "The dispersion's lines are in the reciprocal axes of the conventional cell, and run from Γ up to the wave that doubles the primitive cell. A point with * is interpolated, which is least sure for the lowest branches, and can make a real mode imaginary. At ζ = 0 the longitudinal modes have their shift for that direction.", "The values leave out spin–orbit coupling.", "The remaining notes are on the crystal's structure and ground state.", "In a wide-gap oxide of Ti, V, Nb, Ta, Mo or W, the gap in r²SCAN is typically 0 to 15% below the measured edge of absorption, by our tests."], "structure": {"cell": {"a": 8.126}, "sites": [["Ba", "8c", 0.25, 0.25, 0.25], ["Zn", "4a", 0, 0, 0], ["W", "4b", 0.5, 0.5, 0.5], ["O", "24e", 0.2627, 0, 0]], "relaxed_in": "r²SCAN", "starting_structure": "a calculated one from the Materials Project"}, "values": {"has_imaginary_modes": false, "highest_frequency_cm-1": 813, "optical_frequencies_at_gamma_cm-1": [120, 120, 120, 131, 131, 131, 132, 132, 132, 149, 149, 149, 259, 259, 259, 299, 299, 299, 431, 431, 431, 532, 532, 572, 572, 572, 813], "frequencies_at_zone_boundary_cm-1": {"L": [72, 72, 93, 96, 96, 105, 136, 136, 158, 158, 167, 181, 194, 204, 204, 232, 286, 286, 331, 331, 413, 413, 433, 462, 483, 483, 597, 597, 731, 795], "X": [86, 86, 94, 96, 96, 116, 116, 121, 148, 155, 166, 169, 169, 244, 244, 266, 266, 294, 357, 357, 398, 398, 434, 466, 538, 558, 558, 575, 702, 789]}, "dispersion_cm-1": {"(ζ, 0, 0)": {"ζ = 0": [0, 0, 0, 120, 120, 120, 131, 131, 131, 132, 132, 134, 149, 149, 217, 259, 259, 259, 299, 299, 431, 431, 431, 437, 532, 532, 572, 572, 699, 813], "ζ = 1/2": [61, 61, 96, 106, 106, 108, 127, 127, 144, 152, 157, 157, 179, 186, 186, 270, 270, 278, 325, 325, 418, 418, 434, 449, 535, 551, 566, 566, 702, 803], "ζ = 1": [86, 86, 94, 96, 96, 116, 116, 121, 148, 155, 166, 169, 169, 244, 244, 266, 266, 294, 357, 357, 398, 398, 434, 466, 538, 558, 558, 575, 702, 789]}, "(ζ, ζ, 0)": {"ζ = 0": [0, 0, 0, 120, 120, 120, 131, 131, 131, 132, 132, 134, 149, 149, 217, 259, 259, 259, 299, 299, 431, 431, 431, 437, 532, 532, 572, 572, 699, 813], "ζ = 1/2": [62, 77, 94, 97, 109, 115, 125, 133, 147, 157, 163, 182, 194, 197, 202, 255, 285, 305, 315, 346, 397, 416, 446, 448, 482, 546, 565, 597, 719, 796], "ζ = 1": [86, 86, 94, 96, 96, 116, 116, 121, 148, 155, 166, 169, 169, 244, 244, 266, 266, 294, 357, 357, 398, 398, 434, 466, 538, 558, 558, 575, 702, 789]}, "(ζ, ζ, ζ)": {"ζ = 0": [0, 0, 0, 120, 120, 120, 131, 131, 131, 132, 132, 134, 149, 149, 217, 259, 259, 259, 299, 299, 431, 431, 431, 437, 532, 532, 572, 572, 699, 813], "ζ = 1/4*": [44, 44, 93, 106, 112, 112, 129, 137, 137, 151, 151, 154, 171, 171, 212, 249, 278, 278, 311, 311, 424, 424, 430, 452, 514, 514, 581, 581, 713, 806], "ζ = 1/2": [72, 72, 93, 96, 96, 105, 136, 136, 158, 158, 167, 181, 194, 204, 204, 232, 286, 286, 331, 331, 413, 413, 433, 462, 483, 483, 597, 597, 731, 795]}}, "density_of_states": {"bin_width_cm-1": 50, "percent_of_modes": [1, 13, 16, 16, 6, 9, 6, 3, 9, 4, 4, 7, 0, 0, 3, 3, 1]}, "mean_frequency_cm-1": 299, "mean_frequency_by_element_cm-1": {"Ba": 110, "Zn": 153, "W": 195, "O": 403}, "debye_temperature_of_the_mean_frequency_K": 573, "widest_gap_cm-1": 102, "branch_groups": [{"branches": 24, "range_cm-1": [0, 466], "kinetic_energy_percent": {"O": 51, "Ba": 25, "Zn": 12, "W": 12}}, {"branches": 4, "range_cm-1": [481, 597], "kinetic_energy_percent": {"O": 97}}, {"branches": 1, "range_cm-1": [699, 731], "kinetic_energy_percent": {"O": 95}}, {"branches": 1, "range_cm-1": [787, 813], "kinetic_energy_percent": {"O": 100}}], "zero_point_energy_meV_per_atom": 55.6, "vibrational_free_energy_meV_per_atom": {"50 K": 55, "100 K": 53, "200 K": 40, "298 K": 19, "600 K": -83, "1000 K": -275}, "vibrational_entropy_J_per_K_mol_atoms": {"50 K": 2.0, "100 K": 7.2, "200 K": 16.7, "298 K": 24.3, "600 K": 39.8, "1000 K": 52.1}, "isochoric_heat_capacity_J_per_K_mol_atoms": {"50 K": 4.6, "100 K": 10.5, "200 K": 17.2, "298 K": 20.4, "600 K": 23.5, "1000 K": 24.4}, "isochoric_specific_heat_at_298_K_J_per_g_K": 0.329, "mean_on_site_force_constant_N_per_m": {"Ba": 114, "Zn": 102, "W": 606, "O": 184}, "rms_displacement_along_one_axis_at_298_K_Å": {"Ba": 0.078, "Zn": 0.082, "W": 0.057, "O": 0.085}, "rms_displacement_along_one_axis_at_0_K_Å": {"Ba": 0.035, "Zn": 0.043, "W": 0.026, "O": 0.058}}, "measured": ["The measured highest zone-centre phonon that isn't an LO mode is 822 cm⁻¹ (quoted by Andrews et al., Dalton Transactions, 2015).", "A measured frequency includes anharmonicity, which a harmonic one leaves out, and a mode that the measurement doesn't see can lie higher.", "Measured: highest zone-centre phonon 822 cm⁻¹ (powder, Raman)."], "ground_state": {"method": "r²SCAN", "program": "dft", "energy_above_hull_meV_per_atom": 0, "magnetic_order": "none"}, "notes_on_the_results": {"notes": ["The optical frequencies at Γ are without the shift of the longitudinal modes, which takes none above the highest.", "The zone's boundary is listed only where a wave doubles the cell. The softest mode there has 53% of its kinetic energy on Ba, 34% on W and 13% on O, and moves the atoms mostly across the wavevector."]}, "run_times": {"this_property": ["r²SCAN single point, 5 runs (10 atoms, 128 k-points): 11 to 22 s each on 4 vCPUs (AMD EPYC), summing to 86 s.", "r²SCAN single point, 20 runs: from 10 s (20 atoms, 64 k-points) to 30 s (40 atoms, 32 k-points) on 16 vCPUs (AMD EPYC), summing to 6.7 min.", "r²SCAN DFPT permittivity and Born charges with their ground state (10 atoms, 4×4×4 k-mesh, further k-points of its own for the field's response): 17 s on 4 vCPUs (AMD EPYC).", "phonopy, phonon spectrum and thermal properties from given force constants (10 atoms): 2 s on 4 vCPUs (AMD EPYC).", "phonopy, phonon density of states from given force constants (10 atoms): 2 s on 4 vCPUs (AMD EPYC).", "phonopy, phonon dispersion from given force constants (10 atoms): 2 s on 4 vCPUs (AMD EPYC).", "Together these used 1.9 vCPU-hours."]}}